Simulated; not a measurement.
{"material": "amorphous C₈₃H₁₇ at 1.867 g/cm³", "nominal_atomic_percent": {"C": 83.0, "H": 17.0}, "how_its_cells_were_made": "Learned potentials (NEPs) cooled 6 melts of about 115 atoms (starting temperature 4000 K) at 35 to 560 K/ps, at the stated density. Of several coolings of each, the amorphous one of lowest energy was annealed by the learned potential PET-MAD. The amorphous ones were 5 from NEP89. VASP, in r²SCAN+rVV10 without spin, then relaxed each glass's atoms at 0 K. Springs hindered gas molecules from forming while it was hot. The density is an input. So fast a quench leaves far more dangling bonds than a real film has, and the composition may really crystallise or unmix.", "remarks": ["Some of these results are doubtful; see the notes after them."], "cell": "Number 2 of 5. One cell's values scatter about the glass's.", "atoms_in_the_cell": {"C": 97, "H": 20}, "structure": {"method": "A learned potential's quench, last relaxed in r²SCAN+rVV10 by our DFT code.", "cubic_cell_side_angstrom": 10.177, "positions_angstrom": {"C": [[9.25, 4.6, 6.71], [1.23, 8.3, 9.31], [0.27, 3.21, 1.66], [8.11, 3.88, 2.35], [4.68, 1.45, 8.92], [8.69, 6.69, 9.05], [9.26, 3.05, 2.49], [7.53, 0.0, 6.87], [0.7, 7.76, 8.15], [8.29, 7.96, 5.91], [1.69, 9.77, 1.54], [3.19, 1.79, 8.91], [1.72, 0.26, 2.83], [3.54, 3.36, 8.95], [1.09, 7.69, 0.37], [4.55, 1.42, 6.43], [7.09, 2.11, 8.49], [9.7, 6.86, 7.9], [3.13, 1.5, 6.51], [1.5, 2.59, 1.9], [6.99, 3.9, 3.34], [2.49, 2.09, 4.19], [7.43, 8.82, 0.05], [9.08, 4.61, 0.2], [1.49, 9.69, 4.04], [8.01, 5.34, 6.18], [1.81, 0.05, 7.86], [6.21, 8.13, 7.38], [4.57, 6.22, 7.4], [7.64, 6.57, 5.74], [6.79, 6.59, 0.35], [7.38, 3.53, 4.68], [2.37, 1.26, 5.33], [5.63, 7.03, 6.79], [3.2, 5.15, 0.65], [8.69, 10.12, 4.69], [0.55, 8.45, 6.92], [5.49, 0.64, 9.83], [8.45, 2.45, 8.21], [2.39, 2.62, 0.77], [7.18, 4.02, 6.22], [5.64, 7.45, 0.74], [9.02, 5.37, 9.19], [9.15, 0.48, 9.55], [5.24, 9.9, 0.6], [1.44, 6.24, 2.95], [4.41, 3.33, 3.22], [4.99, 2.98, 9.25], [7.32, 8.82, 6.78], [7.92, 10.13, 9.73], [2.02, 0.17, 0.24], [6.1, 3.25, 8.33], [2.55, 1.21, 7.74], [0.16, 4.02, 0.44], [8.01, 4.59, 1.13], [3.41, 4.12, 7.68], [5.98, 3.98, 7.2], [9.42, 1.67, 8.77], [1.07, 4.64, 8.31], [9.53, 7.76, 6.69], [9.04, 2.05, 3.51], [2.41, 4.57, 4.68], [8.42, 0.69, 5.95], [1.36, 8.36, 1.55], [6.18, 6.74, 5.46], [5.22, 1.1, 7.56], [4.65, 4.72, 6.99], [1.3, 7.63, 2.78], [1.6, 0.08, 5.36], [1.9, 1.67, 2.99], [5.61, 4.81, 1.58], [3.32, 3.38, 4.39], [8.42, 2.63, 4.65], [8.47, 3.21, 6.91], [4.33, 5.49, 1.28], [5.69, 4.11, 2.81], [1.95, 5.02, 5.92], [1.24, 4.21, 9.63], [2.56, 1.49, 0.04], [1.31, 8.31, 3.97], [2.17, 4.56, 7.3], [6.62, 0.82, 7.72], [7.78, 7.41, 9.92], [8.57, 8.75, 4.66], [2.67, 3.88, 10.13], [6.81, 0.79, 9.26], [4.78, 6.84, 1.82], [1.87, 5.32, 3.62], [1.32, 9.62, 6.63], [1.75, 9.62, 9.2], [8.63, 2.06, 5.93], [5.59, 6.93, 4.27], [9.13, 0.68, 3.53], [9.9, 5.23, 7.96], [6.19, 8.83, 0.68], [5.1, 7.04, 3.12], [6.78, 5.29, 0.9]], "H": [[2.48, 5.95, 0.61], [3.85, 3.2, 5.31], [9.41, 0.13, 2.64], [4.51, 4.76, 5.91], [1.24, 5.83, 5.83], [4.57, 6.32, 8.49], [4.25, 9.74, 1.02], [0.28, 1.88, 8.53], [3.84, 3.33, 2.3], [8.79, 8.21, 3.75], [4.98, 7.44, 10.02], [3.58, 6.57, 7.06], [1.29, 7.74, 4.88], [10.01, 4.49, 5.94], [5.27, 3.07, 0.12], [5.03, 1.35, 5.46], [9.99, 10.11, 9.93], [0.7, 6.68, 0.44], [5.76, 8.53, 8.28], [4.78, 2.31, 3.33]]}}, "density": {"method": "It's an input.", "g_per_cm3": 1.87}, "pressure": {"method": "The static pressure at that density, in r²SCAN+rVV10 by our DFT code.", "known_error": "It was within 1.5 GPa of VASP's in 19 films. It depends on the quench, and isn't a prediction of a deposited film's stress.", "gpa": -1.1}, "thermal_conductivity": {"method": "Calculated by the harmonic theory of Allen and Feldman, in r²SCAN+rVV10 without spin, by our plane-wave PAW DFT code. That relaxed the cell's atoms again at its volume, to 0.003 eV/Å, and found its force constants by perturbation theory, at 500 eV and the k-point (¼, ¼, ¼). They were interpolated to 4×4×4 wavevectors. The long-ranged forces of the Born charges are left out in this cell, where the filled and empty levels at that k-point, which may be a defect's, lie within 0.5 eV, and the levels there are smeared by 0.05 eV. A mode's diffusivity sums its couplings to the others by the heat flux, and we gave that sum's delta function a Gaussian's standard deviation of 2.5 meV, which is four spacings of the lower half of the modes. The modes have Bose–Einstein statistics, and the structure is frozen at every temperature. Anharmonicity, the long free paths of sound waves, any electrons' heat and a film's interfaces are left out.", "known_error": "It failed its check, and can read far too low. For 17 films of silicon nitride, silicon and carbon at room temperature, it gave a median 0.7 of the measured value, and 0.4 to 1.0 for eight in ten. It told them apart no better than one constant does. Hydrogenated silicon came out at a third of the measured value, and a bulk diamond-like carbon at under a tenth. Three carbon films read 0.8 to 1.5 at room temperature, and 0.4 to 0.9 at 100 K.", "cautions": ["Some of these results are doubtful; see the notes after them."], "at_300_k_w_per_m_k": 1.29, "along_x_y_and_z_at_300_k_w_per_m_k": [0.984, 1.33, 1.56], "by_temperature_w_per_m_k": {"100 K": 0.355, "150 K": 0.617, "200 K": 0.871, "250 K": 1.1, "300 K": 1.29, "400 K": 1.59, "500 K": 1.79, "600 K": 1.92}, "notes_on_the_results": {"cautions": ["In this cell, halving or doubling the Gaussian changes the value at 100 K by 12%."]}}, "notes_on_the_results": {"remarks": ["1 of the 6 melts ended with crystallites or stacked layers, and is left out."]}, "run_times": ["r²SCAN+rVV10 relaxation, perturbation theory and Allen–Feldman sums in our DFT code (117 atoms): 496 s on 16 vCPUs (AMD EPYC)."]}